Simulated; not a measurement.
{"formula": "Mn3O4", "space_group": "I4_1/amd", "property": "relaxed structure and ground state", "method": {"name": "r²SCAN+U (U = 1.7 eV on Mn)", "program": "dft", "in_general": "The crystal is relaxed with density functional theory in a plane-wave PAW code, using r²SCAN+U, with spin. That is r²SCAN, a meta-GGA functional, with Dudarev's U of 1.4 eV on Ti, 1 eV on V, 1 eV on Cr, 1.7 eV on Mn, 2.5 eV on Fe, 2.3 eV on Co, 2.4 eV on Ni, 2.7 eV on Mo and 3 eV on W. DFT starts from a learned potential's guess (PET-MAD or PET-OMat) where that lies near the starting structure, and from the starting structure too where the guess goes far. A few collinear magnetic orders are tried wherever a moment survives, and the relaxation keeps the starting symmetry unless such an order, or an order of the orbitals, lowers it. All this is at 0 K, for perfectly ordered crystals, without zero-point energy, spin–orbit coupling or long-range dispersion forces. Each U acts on the metal's d orbitals, made orthogonal to its neighbours' orbitals. Shinagawa et al. fitted the values to oxides' enthalpies and cathodes' voltages (2026, arXiv:2611.35542), and we refitted V's and Fe's to measured enthalpies, since theirs act on other orbitals and are too strong on these. With a U the d electrons can settle in several states. So where a magnetic ion's electrons have a choice of orbitals, or a magnet has little or no gap, the DFT code searches for the lowest state within the cell. Where its orbitals have less symmetry than the crystal, the atoms are free to follow. Bonding puts some charge into orbitals that are formally empty, most often under 0.4 of an electron for each orbital and spin, but up to about 0.75 in those that point at the anions around trivalent or tetravalent Mn or Ni. So a d shell's printed occupations add up to more than its ion's count, by about 0.3 for a divalent ion in an oxide, 1 for a trivalent one, 2 for a tetravalent one, and 2 to 4.5 where it is formally empty.", "caveats": ["The reference energies of O₂, F₂, Cl₂ and each metal with a U, and most values of U, were fitted to measured formation enthalpies, which may have included this crystal's."]}, "caution": "Some of these results are doubtful; see the notes after them.", "values": {"volume_Å3_per_atom": 11.31, "density_g_per_cm3": 4.8, "formation_energy_eV_per_atom": -2.061, "band_gap_eV": 1.44, "least_direct_gap_eV": 1.47, "magnetic_order": "antiferromagnetic", "net_spin_moment_μB_per_formula_unit": 0.0, "largest_atomic_spin_moment_μB": 4.03}, "structure": {"origin_choice": 2, "cell": {"a": 5.78, "c": 9.48}, "sites": [["Mn", "4a", 0, 0.75, 0.125], ["Mn", "8d", 0, 0, 0.5], ["O", "16h", 0, 0.0277, 0.258]], "relaxed_in": "r²SCAN+U (U = 1.7 eV on Mn)", "starting_structure": "a measured one from the Crystallography Open Database", "before_relaxation": {"space_group": "I4_1/amd", "origin_choice": 2, "cell": {"a": 5.769, "c": 9.46}, "sites": [["Mn", "4a", 0, 0.75, 0.125], ["Mn", "8d", 0, 0, 0.5], ["O", "16h", 0, 0.0277, 0.2592]]}}, "measured": ["Measured at 295 K: a = 5.769 Å and c = 9.460 Å (Baron et al., American Mineralogist 83, 786, 1998; COD 9001963). The relaxed volume is 0.6% larger. In the measured cell, the relaxed fractional coordinates put every atom within 0.02 Å of its measured place."], "notes_on_the_results": {"notes": ["Relaxed Mn₃O₄: space group I4_1/amd, 14 atoms in the primitive cell, 11.31 Å³ per atom, 4.80 g/cm³", "Neighbours: Mn1 has 4 O at 2.04 Å [MnO₄ tetrahedron, angles 104 to 112°]. Mn2 has 6 O (4 at 1.94 and 2 at 2.30 Å) [MnO₆ octahedron, uneven bonds, angles 83 to 97°]. O has 4 Mn (2 at 1.94, 1 at 2.04 and 1 at 2.30 Å). The shortest Mn–Mn distance is 2.89 Å.", "Formation energy: −2.061 eV per atom, from Mn's fitted energy and O₂'s fitted energy.", "Magnetism: antiferromagnetic, with no net moment. Spins are opposed in all of the Mn2–Mn2 pairs at 2.89 Å and in half at 3.13 Å. The spins form (110) layers 1.0 Å apart, two up and two down. The moments within atomic spheres, whose radii are about 0.4 of each atom's shortest bond and so grow with it, are Mn1 ±4.03, Mn2 ±3.35, O ±0.04 μB.", "This is the lowest state found from 12 collinear starts. On the structure relaxed from parallel spins, rougher runs with fewer k-points give the states these energies in meV per Mn, by the share of pairs that are opposed: this order (all of Mn2–Mn2 at 2.90 Å, half of Mn1–Mn2 at 3.46 Å and all of Mn1–Mn1 at 3.75 Å), −41; all of Mn2–Mn2 at 2.90 Å, half of Mn1–Mn2 at 3.46 Å and none of Mn1–Mn1 at 3.75 Å, −37; half of Mn2–Mn2 at 2.90 Å, 3/4 of Mn1–Mn2 at 3.46 Å and none of Mn1–Mn1 at 3.75 Å, −31; parallel, 0. With each relaxed and with the full k-points, this state lies 44 meV per Mn below parallel spins. The list leaves out further states, from −29 up.", "This order strains the crystal by up to 0.4% and shifts atoms by up to 0.02 Å, which is averaged out in the structure above.", "Occupations of the d shells' natural orbitals, out of 1 for each spin, with U = 1.7 eV on Mn: Mn1, majority 0.99 × 3, 0.98 × 2 and minority 0.08 × 2, 0.07, 0.04, 0.03; Mn2, majority 1.00 × 2, 0.99, 0.98, 0.47 and minority 0.25, 0.14, 0.09, 0.07, 0.06.", "These electrons may settle in several states, and this is the lowest that a search found in this cell.", "Band gap (r²SCAN+U): 1.44 eV, indirect, from a point near k = (0.38, 0.34, 0.49) to a point near k = (0.5, 0.5, 0.36). At their nearest, the two edges' k-points lie 0.24 Å⁻¹ apart. The least direct gap is 1.47 eV, at a point near k = (0.5, 0.5, 0.4). Here k is in the reciprocal axes of the conventional cell."]}, "run_times": {"this_calculation": ["r²SCAN+U single point, 19 runs (spin-polarised): from 14 s (14 atoms, 32 k-points, light settings) to 2.2 min (14 atoms, 245 k-points) on 4 vCPUs, summing to 15 min.", "r²SCAN+U single point, 2 runs (14 atoms, 245 k-points, spin-polarised): 21 to 42 s each on 16 vCPUs (Intel Xeon).", "r²SCAN+U search for the lowest filling of the orbitals, 2 runs (14 atoms, 16 k-points, spin-polarised, light settings): 21 to 60 s each on 4 vCPUs (Intel Xeon).", "r²SCAN+U relaxation, 3 runs (14 atoms, spin-polarised): from 58 s (75 k-points, 7 steps) to 80 s (5×5×5 k-mesh, 6 steps) on 16 vCPUs (Intel Xeon), summing to 3.4 min.", "r²SCAN+U single point with band energies, 3 runs (14 atoms, 245 k-points, spin-polarised): from 40 s (bands at 33 k-points) to 3.3 min (bands at 100 k-points) on 16 vCPUs (Intel Xeon), summing to 6.0 min.", "Together these used 3.8 vCPU-hours."]}}